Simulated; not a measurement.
{"series": "A molecule breaks one of a surface atom's bonds (the etchant: Cl₂; the proton's relay: none; the surface: Si(100)-(2×1), with one Cl on each dimer atom; the site: 1; the bond: to *Si (a back bond); the atom's end groups: Cl₃; the atom's bonds to the solid: 1; the earlier steps: 2 × Cl₂)", "what_changes": "the reacting element", "about": "These values are gathered from the members' own records, and the series may have further members that aren't given here. A pair of members is compared in the methods that have both. The methods disagree on it if two put it in opposite orders, each by more than any stated margin, and it's otherwise too close to tell if one is within that margin. Signs are counted likewise. A percentage is null where the mean size is within the margin. Agreement between methods doesn't show that they're right.", "quantities": [{"quantity": "the reaction energy, in eV", "methods_and_checks": ["Plane-wave PAW DFT on slabs in the DFT code, with no zero-point terms. A learned potential proposed the structures, r²SCAN+rVV10 converged them, and any other method is a single point on those. Where 17 saddles from the same search were set against experiments, mostly for small molecules on silicon and metals, r²SCAN+rVV10's energy from the gas was off by 0.38 eV on average (70% of their mean size), and too low in 16. Against seven measured activation energies of eliminations from silanes, halodisilanes and germanes in the gas, r²SCAN+rVV10 with zero-point terms was off by 0.18 eV on average (8%), and missed our mark on the changes between like reactions (0.28 eV off, or about 100% of their mean size). On those molecules ωB97M-V (7%) and CCSD(T) (5%) met our marks. The highest step of one atom's removal didn't predict the measured activation energies of eight whole etches of Si and SiO₂, and missed our mark. Three of those, all by halogens or their atoms, had a stage for which no path to a stable product was found, and the other five were off by 0.8 eV on average (about 80%). RPBE has no dispersion term, so can put a state that dispersion binds, as it does a large adsorbed molecule, far too high. The methods' agreement is therefore also counted without it."], "members": [{"member": "Ge", "note": "Its own record lists a doubt. Earlier steps left its group in a pit, and the value includes the relief of any strain there. Its layer is crowded, and the value includes that strain or its relief.", "r²SCAN+rVV10": -3.75, "HSE06-D3(BJ)": -3.54, "rev-vdW-DF2": -3.41, "RPBE": -4.61, "ωB97M-V": -3.63}, {"member": "Si", "note": "Its own record lists a doubt. A search for the etchant's first reaction there has a record of its own. Earlier steps left its group in a pit, and the value includes the relief of any strain there. Its layer is crowded, and the value includes that strain or its relief.", "r²SCAN+rVV10": -4.52, "HSE06-D3(BJ)": -4.21, "rev-vdW-DF2": -4.13, "RPBE": -5.25, "ωB97M-V": -4.33}], "agreement": {"margin": 0.03, "all methods but RPBE": {"on_each_member's_sign": {"agree": 2, "disagree": 0}, "on_each_pair's_order": {"agree": 1, "disagree": 0}}, "all methods": {"on_each_member's_sign": {"agree": 2, "disagree": 0}, "on_each_pair's_order": {"agree": 1, "disagree": 0}}, "HSE06-D3(BJ) against r²SCAN+rVV10": {"on_each_member's_sign": {"agree": 2, "disagree": 0}, "on_each_pair's_order": {"agree": 1, "disagree": 0}, "mean_difference": 0.26, "mean_absolute_difference_as_percent_of_the_mean_size": 6.3, "mean_absolute_difference_in_changes_between_members_as_percent_of_their_mean_size": 13.0}, "rev-vdW-DF2 against r²SCAN+rVV10": {"on_each_member's_sign": {"agree": 2, "disagree": 0}, "on_each_pair's_order": {"agree": 1, "disagree": 0}, "mean_difference": 0.365, "mean_absolute_difference_as_percent_of_the_mean_size": 8.8, "mean_absolute_difference_in_changes_between_members_as_percent_of_their_mean_size": 6.5}, "ωB97M-V against r²SCAN+rVV10": {"on_each_member's_sign": {"agree": 2, "disagree": 0}, "on_each_pair's_order": {"agree": 1, "disagree": 0}, "mean_difference": 0.155, "mean_absolute_difference_as_percent_of_the_mean_size": 3.7, "mean_absolute_difference_in_changes_between_members_as_percent_of_their_mean_size": 9.1}, "RPBE against r²SCAN+rVV10": {"on_each_member's_sign": {"agree": 2, "disagree": 0}, "on_each_pair's_order": {"agree": 1, "disagree": 0}, "mean_difference": -0.795, "mean_absolute_difference_as_percent_of_the_mean_size": 19.2, "mean_absolute_difference_in_changes_between_members_as_percent_of_their_mean_size": 16.9}}}]}